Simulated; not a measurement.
{"formula": "Sc3AlO", "space_group": "Pm-3m", "property": "surface energy and work function", "of": {"face": "(1 0 0)", "terminations": ["Sc2O, with ScAl at 2.19 Å beneath it as cut", "ScAl, with Sc2O at 2.19 Å beneath it as cut"]}, "method": {"name": "r²SCAN on a slab", "program": "dft", "known_error": "In our r²SCAN tests, work functions were 0.2 eV too low on average and up to 0.7 (37 faces of 16 crystals), and five elements' mean surface energies within 21% of measurement; compounds' are untested."}, "notes": ["The surface stress is rough: in our test on one face of a metal, it went from 0.8 to 1.9 N/m with the mesh and the thickness.", "The cut breaks 20.9 Sc–Al (3.09 Å), 20.9 Sc–Sc (3.09 Å) and 5.2 Sc–O (2.19 Å) bonds per nm², for the two new faces together.", "The slab's two sides differ, so its energy and stress are their means, and any pair of numbers is in the order of the terminations.", "The slab is bare and stoichiometric. A learned potential (PET-OMat) chose its cut and starting positions, from which r²SCAN relaxed it, with its middle held. A reconstruction may have been missed, and no other thickness was tried."], "structure": {"cell": {"a": 4.371}, "sites": [["Sc", "3c", 0, 0.5, 0.5], ["Al", "1a", 0, 0, 0], ["O", "1b", 0.5, 0.5, 0.5]], "relaxed_in": "r²SCAN", "starting_structure": "a calculated one, made by putting other elements into a structure from the Materials Project or the Crystallography Open Database and relaxing it with the learned potential PET-OMat", "slab": {"atoms": 20, "thickness_A": 17.5, "surface_cell": {"a": 4.37, "b": 4.37, "gamma": 90.0}}}, "values": {"mean_surface_energy_J_per_m2": 1.31, "work_function_eV": [3.12, 3.23], "mean_tensile_surface_stress_averaged_over_directions_N_per_m": 2.1, "outer_atoms_move_out_from_slab_middle_A": [{"Sc": -0.01, "O": 0.07}, {"Sc": 0.05, "Al": -0.16}]}, "ground_state": {"method": "r²SCAN", "program": "dft", "energy_above_hull_meV_per_atom": 0, "magnetic_order": "none"}, "run_times": {"this_property": ["The learned potential PET-OMat, first guess at the structure, which DFT may not use (5 atoms): 6 s on 4 vCPUs (Intel Xeon).", "The learned potential PET-OMat, screening and relaxations of candidate slabs, 3 runs (at most 112 atoms): from 36 s (1 face) to 1.9 min (7 faces) on 16 vCPUs (AMD EPYC), summing to 3.3 min.", "r²SCAN relaxation in a fixed cell, 5 runs (cell with vacuum): from 20 s (20 atoms, 81 k-points, 4 steps) to 99 s (60 atoms, 24 k-points, 5 steps) on 16 vCPUs (AMD EPYC), summing to 3.6 min.", "r²SCAN single point, 6 runs: from 15 s (20 atoms, 169 k-points, cell with vacuum) to 77 s (60 atoms, 54 k-points, cell with vacuum) on 16 vCPUs, summing to 3.8 min.", "r²SCAN single point, 3 runs (5 atoms): from 10 s (2,535 k-points) to 25 s (2,457 k-points) on 4 vCPUs (AMD EPYC), summing to 58 s.", "Together these used 2.9 vCPU-hours.", "These runs were for 5 cuts of its faces together."]}}